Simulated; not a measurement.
{"formula": "Mn2O3F", "space_group": "Amm2", "property": "band gap and magnetic moments under pressure", "method": {"name": "r²SCAN+U (U = 1.7 eV on Mn), from cells of slightly less and more volume with the shape and atoms relaxed, at 0 K", "program": "dft", "known_error": "In our tests of r²SCAN on nine mostly stiff crystals without moments, the gap's dE/d ln V was on average 1.0 eV from the measured one and its dE/dP 7 meV per GPa, though a soft crystal's error per GPa can be many times that, and those tests say nothing of a magnet's slopes."}, "notes": ["The remaining notes are on the crystal's structure and ground state.", "In our tests on oxides, the gap in r²SCAN with a U missed measured ones by 0.5 eV on average, and was about as often too wide as too narrow.", "r²SCAN+U can choose the wrong magnetic order, or give one to a crystal that really has none."], "caution": "Some of these results are doubtful; see the notes after them.", "values": {"gap_slope_with_pressure_meV_per_GPa": -83.0, "gap_slope_with_log_volume_eV": 9.45, "least_direct_gap_slope_with_log_volume_eV": null, "log_moment_slope_with_log_volume": 0.05, "hydrostatic_bulk_modulus_GPa": 114}, "structure": {"cell": {"a": 2.887, "b": 6.184, "c": 6.99}, "sites": [["Mn", "2a", 0, 0, 0], ["Mn", "2b", 0.5, 0, 0.4695], ["O", "2a", 0, 0, 0.3043], ["O", "4e", 0.5, 0.1989, 0.9854], ["F", "2a", 0, 0, 0.6619]], "relaxed_in": "r²SCAN+U (U = 1.7 eV on Mn)", "starting_structure": "a calculated one from the Materials Project"}, "ground_state": {"method": "r²SCAN+U", "program": "dft", "energy_above_hull_meV_per_atom": 34, "band_gap_eV": 0.64, "magnetic_order": "antiferromagnetic"}, "notes_on_the_results": {"notes": ["With 2% less and more volume (steps of 0.02 in ln V), and the shape and atoms relaxed, in the same magnetic order, the pressure changes by +2.51 and −2.05 GPa, which is a bulk modulus of 114 GPa. Each 1% of volume changes a by 0.05%, b by 0.16% and c by 0.79%.", "The r²SCAN+U gap changes by −199 meV when squeezed and by +179 meV when stretched, so dE/d ln V is 9.45 eV and dE/dP is −83.0 meV per GPa.", "The least direct gap changes by −175 meV when squeezed and by +44 meV when stretched. Those make no single slope. The squeezed side alone gives a dE/d ln V of 8.77 eV and the stretched side 2.19, and neither counts as a result.", "The integral of the spin density's size, which is 1.21 μB per atom, changes by −0.07% when squeezed and by +0.11% when stretched, so d ln m/d ln V is 0.05."]}, "run_times": {"this_property": ["r²SCAN+U relaxation in a fixed cell, 6 runs (12 atoms, 320 k-points, spin-polarised): from 14 s (2 steps) to 22 s (5 steps) on 16 vCPUs (AMD EPYC), summing to 1.9 min.", "r²SCAN+U single point with band energies, 3 runs (12 atoms, 320 k-points, spin-polarised): from 10 s (bands at 67 k-points) to 13 s (bands at 53 k-points) on 16 vCPUs (AMD EPYC), summing to 35 s.", "Together these used 40 vCPU-minutes."]}}